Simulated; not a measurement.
{"formula": "Ti6Ge5", "space_group": "Ibam", "property": "relaxed structure and formation energy", "method": {"name": "r²SCAN", "program": "dft", "known_error": "On alloys and other crystals with few anions or none in our tests, it missed measured formation enthalpies by 0.05 eV per atom and volumes by 1.5% on average."}, "notes": ["A learned potential took the relaxation's first steps, and DFT finished it. No distortion of lower symmetry was looked for, except any that an order of spins or orbitals brings, so the crystal may be unstable against one.", "The hull is built from a list of measured and predicted phases of these elements, in the same method. Most of those were relaxed by a learned potential and then loosely by DFT, which in a few left the potential's cell as it was.", "In our tests the cohesive energies of 22 transition metals missed by 0.4 eV per atom on average, and a compound carries its elements' errors in proportion.", "The states at the Fermi level are averaged over about 0.1 eV.", "A label such as Ti1 counts that element's sites, in the structure's order.", "The formation energy is relative to ω-Ti (lower in r²SCAN than its usual form) and diamond Ge."], "structure": {"cell": {"a": 7.932, "b": 16.881, "c": 5.21}, "sites": [["Ti", "8g", 0, 0.3087, 0.25], ["Ti", "8j", 0.1132, 0.142, 0], ["Ti", "8j", 0.242, 0.4372, 0], ["Ge", "4a", 0, 0, 0.25], ["Ge", "8j", 0.0974, 0.5678, 0], ["Ge", "8j", 0.2005, 0.7892, 0]], "relaxed_in": "r²SCAN", "before_relaxation": {"source": "a measured one from the Crystallography Open Database", "space_group": "Ibam", "cell": {"a": 7.954, "b": 16.915, "c": 5.233}, "sites": [["Ti", "8g", 0, 0.3086, 0.25], ["Ti", "8j", 0.1149, 0.1413, 0], ["Ti", "8j", 0.2424, 0.4375, 0], ["Ge", "4a", 0, 0, 0.25], ["Ge", "8j", 0.0959, 0.5679, 0], ["Ge", "8j", 0.2007, 0.789, 0]]}}, "values": {"formation_energy_eV_per_atom": -0.708, "energy_above_hull_meV_per_atom": 15, "cohesive_energy_eV_per_atom": 5.03, "band_gap_eV": 0.0, "states_at_fermi_level_per_eV_per_atom": 0.85, "unenhanced_sommerfeld_coefficient_mJ_per_K2_per_mol_of_atoms": 2.01, "density_g_per_cm3": 6.19, "volume_Å3_per_atom": 15.86, "magnetic_order": "none", "dimensions_of_bonding": 3, "is_polar": false, "nearest_neighbours_Å": {"Ti–Ge": 2.49, "Ge–Ge": 2.61}, "neighbours": {"Ti1": "6 Ge (2 at 2.58, 2 at 2.64 and 2 at 2.73 Å) and 8 Ti (2 at 2.61 and 6 at 3.18 to 3.44 Å)", "Ti2": "7 Ge at 2.61 to 2.94 Å and 9 Ti at 3.15 to 3.44 Å", "Ti3": "7 Ge at 2.49 to 2.85 Å and 7 Ti at 3.15 to 3.36 Å", "Ge1": "2 Ge at 2.61 Å and 8 Ti (4 at 2.65 and 4 at 2.87 Å)", "Ge2": "7 Ti at 2.49 to 2.85 Å and 1 Ge at 2.76 Å", "Ge3": "9 Ti at 2.54 to 2.94 Å and 2 Ge at 3.03 Å"}, "lowest_mixture_of_other_formulas": [{"formula": "Ti5Ge4", "space_group": "Pnma", "share_of_atoms": 0.982, "formation_energy_eV_per_atom": -0.737, "structure_is_from": "the Materials Project"}, {"formula": "Ge", "share_of_atoms": 0.018}], "energy_above_that_mixture_meV_per_atom": 15}, "measured": ["Measured at an unlisted temperature: a = 7.954 Å, b = 16.915 Å and c = 5.233 Å (Bulletin de la Societe Francaise de Mineralogie et de Cristallographie 93, 23, 1970; COD 1008080). The relaxed volume is 0.9% smaller. In the measured cell, the relaxed fractional coordinates put every atom within 0.02 Å of its measured place.", "The measured enthalpy of formation is −0.727 ± 0.052 eV per atom, by the third law with an estimated entropy, at 298 K, by Knudsen effusion mass spectrometry, taken here to be of the form with space group Ibam (Zarembo et al., Journal of Alloys and Compounds, 2000).", "A measured enthalpy of formation is usually for about 298 K, and from the elements in their standard states. It includes zero-point motion and the heat that the compound and its elements take up from 0 K, which a calculated formation energy leaves out.", "Measured: formation enthalpy -771.1 kJ/mol (powder, 298 K, Knudsen effusion mass spectrometry).", "Measured: formation enthalpy -772 kJ/mol (give or take 0.052, by the third law with an estimated entropy, at 298 K, by Knudsen effusion mass spectrometry).", "Measured: volume 16.00 Å³/atom (diffraction)."], "notes_on_the_results": {"notes": ["Learned potentials relaxed some other structures of this formula and put them higher, and DFT didn't calculate them. The nearest are in space groups P6_3/mmc and Immm, and are estimated to lie about 85 and 160 meV per atom higher.", "The relaxed crystal is itself among the listed phases, one from the Materials Project, and the Materials Project or the COD lists a sample in its space group.", "No lower state came from starting with parallel or opposed spins."]}, "run_times": {"relaxation_and_ground_state": ["r²SCAN single point, 2 runs (22 atoms): 27 s (120 k-points, light settings) and 1.9 min (24 k-points, spin-polarised) on 4 vCPUs.", "r²SCAN single point, 12 runs: from 16 s to 2.5 min (both of those: 22 atoms, 120 k-points, spin-polarised, light settings) on 16 vCPUs (AMD EPYC), summing to 12 min.", "r²SCAN relaxation (22 atoms, 135 k-points, 5 steps): 79 s on 16 vCPUs (AMD EPYC).", "r²SCAN single point with band energies (22 atoms, 135 k-points, bands at 136 k-points): 26 s on 16 vCPUs (AMD EPYC).", "Together these used 3.8 vCPU-hours."]}}